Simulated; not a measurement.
{"formula": "C11H12ClN", "space_group": "P2_1", "property": "spin–orbit splittings at the band edges", "method": {"name": "r²SCAN with spin–orbit coupling", "program": "dft", "known_error": "In our tests on 11 semiconductors with no atom heavier than tellurium, r²SCAN's split-off energies were typically 5% under the measured ones (in Carrier and Wei, arXiv:cond-mat/0403409), while its gaps are usually too narrow, and its spin splittings have had only one test against measurement (Sakano et al., arXiv:1205.3005)."}, "notes": ["The bands, and so the gap, were made self-consistent with spin–orbit coupling, with no atom moved.", "Coordinates of k are in the reciprocal axes of the conventional cell.", "The remaining notes are on the crystal's structure and ground state.", "In a crystal of molecules, the gap in r²SCAN+rVV10 was typically 35 to 45% narrower than by G₀W₀ in our tests."], "structure": {"cell": {"a": 5.212, "b": 9.293, "c": 9.864, "beta": 98.89}, "sites": [["C", "2a", -0.0034, 0, 0.0713], ["C", "2a", 0.0578, 0.9972, 0.2113], ["C", "2a", 0.0846, 0.9229, 0.8443], ["C", "2a", 0.1449, 0.9206, 0.9889], ["C", "2a", 0.2332, 0.8483, 0.7648], ["C", "2a", 0.266, 0.9119, 0.2751], ["C", "2a", 0.3609, 0.8374, 0.0528], ["C", "2a", 0.3675, 0.237, 0.7365], ["C", "2a", 0.4157, 0.8326, 0.1991], ["C", "2a", 0.4488, 0.7681, 0.8271], ["C", "2a", 0.4892, 0.2625, 0.0324], ["H", "2a", 0.0565, 0.5576, 0.7254], ["H", "2a", 0.0802, 0.4857, 0.2038], ["H", "2a", 0.1667, 0.563, 0.978], ["H", "2a", 0.1398, 0.1927, 0.551], ["H", "2a", 0.1848, 0.8511, 0.6538], ["H", "2a", 0.188, 0.2603, 0.7763], ["H", "2a", 0.2791, 0.3569, 0.5535], ["H", "2a", 0.3045, 0.9105, 0.3863], ["H", "2a", 0.3226, 0.1996, 0.9877], ["H", "2a", 0.4143, 0.1239, 0.7584], ["H", "2a", 0.4341, 0.2092, 0.2358], ["H", "2a", 0.46, 0.2055, 0.5419], ["N", "2a", 0.3086, 0.2506, 0.5849], ["Cl", "2a", 0.2136, 0.5741, 0.4787]], "relaxed_in": "r²SCAN+rVV10", "starting_structure": "a measured one from the Crystallography Open Database"}, "values": {"r²SCAN_gap_without_the_coupling_eV": 3.15, "r²SCAN_gap_with_the_coupling_eV": 3.15, "valence_top_at": "near k = (0.21, 0, 0.37)", "conduction_bottom_at": "zone-boundary point k = (0, 0, 0.5)", "valence_spin_splitting_meV": 0, "conduction_spin_splitting_meV": 0, "conduction_spin_splitting_coefficient_α_eV_Å": "under 0.05"}, "ground_state": {"method": "r²SCAN+rVV10", "program": "dft", "energy_above_hull_meV_per_atom": 131, "magnetic_order": "none"}, "notes_on_the_results": {"notes": ["Without the coupling, neither edge is a threefold level that lies clear of the other bands, so no split-off energy is given.", "Spins at the valence edge: the band's two branches lie within 1 meV of each other. The edge is a valley away from the k-points at which time reversal makes them meet, so it has no linear coefficient.", "Spins at the conduction edge: the band's two branches lie within 1 meV of each other. Near the zone-boundary point k = (0, 0, 0.5) they have no splitting that is linear in k, or one with a coefficient under 0.05 eV Å."]}, "run_times": {"this_property": ["r²SCAN single point (50 atoms, 20 k-points): 16 s on 4 vCPUs (AMD EPYC).", "r²SCAN single point (50 atoms, 84 k-points): 17 s on 16 vCPUs (AMD EPYC).", "r²SCAN single point with band energies, 3 runs (50 atoms, 20 k-points): from 11 s (bands at 10 k-points) to 26 s (bands at 81 k-points) on 16 vCPUs (AMD EPYC), summing to 51 s.", "r²SCAN+SOC single point with band energies (50 atoms, 20 k-points, with a search for the band edges over many further k-points): 78 s on 16 vCPUs (AMD EPYC).", "Together these used 40 vCPU-minutes."]}}